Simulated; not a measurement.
{"series": "Layers of B*, on the faces of conductors", "what_changes": "the face", "about": "These values are gathered from the members' own records, and the series may have further members that aren't given here. A pair of members is compared in the methods that have both. The methods disagree on it if two put it in opposite orders, each by more than any stated margin, and it's otherwise too close to tell if one is within that margin. Signs are counted likewise. A percentage is null where the mean size is within the margin. Agreement between methods doesn't show that they're right.", "quantities": [{"quantity": "the rise in the mean energy of a copy from a lone one to 5 a nm², with the layer's energy taken as linear between the calculated counts, in eV", "methods_and_checks": ["Plane-wave PAW DFT. rev-vdW-DF2 made the structures and vibrations, from starts that learned potentials proposed, and r²SCAN+rVV10, optB88-vdW and RPBE are single points on those structures. optB88-vdW is close kin to rev-vdW-DF2, so their agreement shows little. RPBE has no dispersion, so it binds large fragments too weakly, to the slab and to each other. A star marks what is adsorbed. Energies are electronic, with no zero-point energy unless they say so. PET-MAD ran with D3 dispersion. Each layer is the lowest that was found with every copy whole and touching the slab, and with no atom of the slab over about 1.8 Å from its site. It has to repeat with the cell, so an order that doesn't fit is missed. Copies may not come within bonding distance, of about 1.25 single bonds, except by metal, Si or B atoms, or as bare P. Nothing here tests a layer against breaking up, or against a compound of the film. Against the 7 densest layers seen in vacuum on Ru and Rh, the mean absolute error was 0.10 of a layer (17% of the mean size) in rev-vdW-DF2, 0.14 (23%) in r²SCAN+rVV10, 0.10 (17%) in optB88-vdW and 0.08 (14%) in RPBE. Ours end where one more molecule binds by under 30 kT, partly at assumed temperatures, and Cl's and Br's were 56% and 31% too dense in rev-vdW-DF2, though slow sticking may limit the measured ones. Against 2 measured falls of binding with coverage on Ru, the mean absolute error was 0.18 eV (41% of the mean size) in rev-vdW-DF2, 0.15 (34%) in r²SCAN+rVV10, 0.18 (40%) in optB88-vdW and 0.07 (16%) in RPBE. So rev-vdW-DF2 met our pass mark (20% in the layers, and 0.2 eV and 50% in the falls). No measured case was of a large ligand, or on Mo or a compound."], "members": [{"member": "Co(0001)", "note": "Its own record lists doubts.", "rev-vdW-DF2": -0.48, "r²SCAN+rVV10": -0.72, "optB88-vdW": -0.46, "RPBE": -0.57}, {"member": "Cu(111)", "rev-vdW-DF2": -1.2, "r²SCAN+rVV10": -1.14, "optB88-vdW": -1.21, "RPBE": -1.29}, {"member": "Ir(100)", "note": "Its own record lists doubts.", "rev-vdW-DF2": 0.01, "r²SCAN+rVV10": 0.0, "optB88-vdW": 0.02, "RPBE": 0.02}, {"member": "Ir(111)", "note": "Its own record lists doubts.", "rev-vdW-DF2": 0.15, "r²SCAN+rVV10": 0.19, "optB88-vdW": 0.15, "RPBE": 0.12}, {"member": "Ir(211)", "note": "Its own record lists doubts.", "rev-vdW-DF2": 0.42, "r²SCAN+rVV10": 0.49, "optB88-vdW": 0.43, "RPBE": 0.44}, {"member": "Mo(110)", "rev-vdW-DF2": -0.46, "r²SCAN+rVV10": -0.41, "optB88-vdW": -0.44, "RPBE": -0.44}, {"member": "Mo(111)", "note": "Its own record lists doubts.", "rev-vdW-DF2": -0.53, "r²SCAN+rVV10": -0.5, "optB88-vdW": -0.52, "RPBE": -0.46}, {"member": "Mo(321)", "note": "Its own record lists doubts.", "rev-vdW-DF2": -0.38, "r²SCAN+rVV10": -0.37, "optB88-vdW": -0.37, "RPBE": -0.38}, {"member": "Ni(111)", "note": "It includes a rebuilding of the face, and so isn't only the copies' effect on each other.", "rev-vdW-DF2": -0.24, "r²SCAN+rVV10": -0.38, "optB88-vdW": -0.22, "RPBE": -0.32}, {"member": "Pt(111)", "note": "It includes a rebuilding of the face, and so isn't only the copies' effect on each other.", "rev-vdW-DF2": 0.21, "r²SCAN+rVV10": 0.14, "optB88-vdW": 0.22, "RPBE": 0.27}, {"member": "Rh(100)", "note": "Its own record lists doubts.", "rev-vdW-DF2": 0.12, "r²SCAN+rVV10": 0.13, "optB88-vdW": 0.12, "RPBE": 0.13}, {"member": "Rh(111)", "note": "It includes a rebuilding of the face, and so isn't only the copies' effect on each other.", "rev-vdW-DF2": -0.02, "r²SCAN+rVV10": 0.02, "optB88-vdW": -0.05, "RPBE": -0.06}, {"member": "Rh(211)", "note": "It includes a rebuilding of the face, and so isn't only the copies' effect on each other.", "rev-vdW-DF2": 0.19, "r²SCAN+rVV10": 0.26, "optB88-vdW": 0.17, "RPBE": 0.14}, {"member": "Ru(0001)", "note": "Its own record lists doubts.", "rev-vdW-DF2": -0.14, "r²SCAN+rVV10": -0.11, "optB88-vdW": -0.11, "RPBE": -0.19}, {"member": "Ru(10-11)", "rev-vdW-DF2": 0.25, "r²SCAN+rVV10": 0.28, "optB88-vdW": 0.26, "RPBE": 0.27}, {"member": "Ru(10-15)", "note": "It includes a rebuilding of the face, and so isn't only the copies' effect on each other.", "rev-vdW-DF2": 0.18, "r²SCAN+rVV10": 0.24, "optB88-vdW": 0.17, "RPBE": 0.15}, {"member": "W(110)", "rev-vdW-DF2": -0.35, "r²SCAN+rVV10": -0.28, "optB88-vdW": -0.34, "RPBE": -0.33}], "agreement": {"margin": 0.03, "all methods but RPBE": {"on_each_member's_sign": {"agree": 15, "disagree": 0, "too_close_to_tell": 2}, "on_each_pair's_order": {"agree": 120, "disagree": 5, "too_close_to_tell": 11}}, "all methods": {"on_each_member's_sign": {"agree": 15, "disagree": 0, "too_close_to_tell": 2}, "on_each_pair's_order": {"agree": 116, "disagree": 5, "too_close_to_tell": 15}}, "r²SCAN+rVV10 against rev-vdW-DF2": {"on_each_member's_sign": {"agree": 15, "disagree": 0, "too_close_to_tell": 2}, "on_each_pair's_order": {"agree": 121, "disagree": 3, "too_close_to_tell": 12}, "mean_difference": 0.00647, "mean_absolute_difference_as_percent_of_the_mean_size": 19.3, "mean_absolute_difference_in_changes_between_members_as_percent_of_their_mean_size": 18.0}, "optB88-vdW against rev-vdW-DF2": {"on_each_member's_sign": {"agree": 15, "disagree": 0, "too_close_to_tell": 2}, "on_each_pair's_order": {"agree": 127, "disagree": 0, "too_close_to_tell": 9}, "mean_difference": 0.00529, "mean_absolute_difference_as_percent_of_the_mean_size": 4.3, "mean_absolute_difference_in_changes_between_members_as_percent_of_their_mean_size": 3.8}, "RPBE against rev-vdW-DF2": {"on_each_member's_sign": {"agree": 15, "disagree": 0, "too_close_to_tell": 2}, "on_each_pair's_order": {"agree": 121, "disagree": 1, "too_close_to_tell": 14}, "mean_difference": -0.0135, "mean_absolute_difference_as_percent_of_the_mean_size": 12.9, "mean_absolute_difference_in_changes_between_members_as_percent_of_their_mean_size": 12.7}}}]}